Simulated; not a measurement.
{"formula": "Co2Ge", "space_group": "Pnma", "property": "surface energy and work function", "of": {"face": "(1 0 0)", "termination": "Co, with Co at 0.69 Å and Ge at 0.83 Å beneath it as cut"}, "method": {"name": "r²SCAN on a slab", "program": "dft"}, "notes": ["The cut breaks 36.7 Co–Co (2.52 to 2.73 Å) and 29.3 Co–Ge (2.37 to 2.66 Å) bonds per nm², for the two new faces together.", "The slab is bare and stoichiometric. A learned potential (PET-OMat) chose its cut and starting positions, from which r²SCAN relaxed it.", "The remaining notes are on the crystal's structure and ground state.", "r²SCAN puts the magnetic metals Cr, Fe and Co too low in energy beside many of their compounds, so one that has been made can seem unstable, most of all where that element is among its competing phases.", "r²SCAN can give a metal moments that are too large, or that the real one lacks, and can choose the wrong order."], "caution": "Some of these results are doubtful; see the notes after them.", "structure": {"cell": {"a": 4.988, "b": 3.819, "c": 7.144}, "sites": [["Co", "4c", 0.0365, 0.25, 0.2236], ["Co", "4c", 0.1743, 0.25, 0.5624], ["Ge", "4c", 0.2033, 0.25, 0.8954]], "relaxed_in": "r²SCAN", "starting_structure": "a calculated one from the Materials Project", "slab": {"atoms": 36, "thickness_A": 15.0, "surface_cell": {"a": 3.82, "b": 7.14, "gamma": 90.0}}}, "values": {"surface_energy_J_per_m2": null, "work_function_eV": null}, "ground_state": {"method": "r²SCAN", "program": "dft", "energy_above_hull_meV_per_atom": 81, "magnetic_order": "ferromagnetic"}, "notes_on_the_results": {"notes": ["The slab, or the cell that it's set against, may not have kept the crystal's state of spins and orbitals. So its figures are unreliable, and none is given as a value."], "on_the_method": {"known_error": "None applies, since it gives no value."}}, "run_times": {"this_property": ["The learned potential PET-OMat, first guess at the structure, which DFT may not use (12 atoms): 8 s on 4 vCPUs (AMD EPYC).", "The learned potential PET-OMat, screening and relaxations of candidate slabs, 3 runs (at most 96 atoms): from 37 s (1 face) to 3.0 min (14 faces) on 16 vCPUs, summing to 4.4 min.", "r²SCAN relaxation in a fixed cell, 3 runs (spin-polarised, cell with vacuum): from 1.9 min (24 atoms, 80 k-points, 8 steps) to 6.9 min (60 atoms, 24 k-points, 7 steps) on 16 vCPUs (AMD EPYC), summing to 15 min.", "r²SCAN single point, 6 runs (spin-polarised): from 39 s (12 atoms, 1,650 k-points) to 4.0 min (60 atoms, 48 k-points, cell with vacuum) on 16 vCPUs (AMD EPYC), summing to 11 min.", "Together these used 8.3 vCPU-hours.", "These runs were for 3 cuts of its faces together."]}}